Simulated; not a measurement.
{"formula": "RbGe2Br5", "space_group": "Cmcm", "property": "band gap", "method": {"name": "HSE06, without phonons or spin–orbit coupling, but for the values that name the coupling", "program": "dft", "known_error": "In our tests on 31 oxides and halides of Zn, Cd, Ga, In, Ge, Sn or Sb, HSE06's gap was nearly always narrower than the measured one, by 0.55 eV on average."}, "notes": ["HSE06's band edges were sought on its k-mesh, at points where the ground state's bands lie at or near their edges, and where its own levels pointed to a narrower gap. So a place that symmetry doesn't fix is usually taken from those bands, and is only rough.", "Coordinates of k are in the reciprocal axes of the conventional cell."], "structure": {"cell": {"a": 5.558, "b": 12.369, "c": 14.545}, "sites": [["Rb", "4c", 0, 0.008, 0.25], ["Ge", "8f", 0, 0.3588, 0.0652], ["Br", "4c", 0, 0.2967, 0.25], ["Br", "8f", 0, 0.1467, 0.5531], ["Br", "8f", 0, 0.441, 0.6164]], "relaxed_in": "r²SCAN+rVV10", "starting_structure": "a calculated one from the Alexandria database"}, "values": {"band_gap_eV": 2.17, "gap_type": "indirect", "valence_top_at": "zone-boundary point k = (0.5, 0.5, 0)", "conduction_bottom_at": "near k = (0.52, 0.02, 0)", "least_direct_gap_eV": 2.22, "least_direct_gap_at": "zone-boundary point k = (0.5, 0.5, 0)", "band_gap_with_spin_orbit_eV": 2.15}, "ground_state": {"method": "r²SCAN+rVV10", "program": "dft", "energy_above_hull_meV_per_atom": 29, "band_gap_eV": 1.73, "magnetic_order": "none"}, "notes_on_the_results": {"notes": ["At their nearest, the two edges' k-points lie 0.24 Å⁻¹ apart.", "The gap with spin–orbit coupling is HSE06's, less the 0.02 eV that the coupling takes from the gap in r²SCAN on this structure.", "The remaining notes are on the crystal's structure and ground state.", "The crystal lies 29 meV per atom above another structure of this formula, one built by analogy in space group Ima2."]}, "run_times": {"this_property": ["HSE06 single point with band energies (16 atoms, 24 k-points, bands at 2 k-points): 18 s on 32 vCPUs (Intel Xeon).", "r²SCAN single point, 2 runs (16 atoms): 17 s (16 k-points) and 22 s (80 k-points) on 4 vCPUs (Intel Xeon).", "r²SCAN single point with band energies, 3 runs (16 atoms, 16 k-points): from 8 s (bands at 41 k-points) to 16 s (bands at 35 k-points) on 16 vCPUs (Intel Xeon), summing to 35 s.", "r²SCAN single point with band energies (16 atoms, 16 k-points, bands at 6 k-points): 24 s on 4 vCPUs (Intel Xeon).", "r²SCAN+SOC single point with band energies (16 atoms, 16 k-points, with a search for the band edges over many further k-points): 47 s on 16 vCPUs (Intel Xeon).", "Together these used 36 vCPU-minutes.", "Of these, the runs added for a study of the band edges with spin–orbit coupling (methods run: r²SCAN, r²SCAN+SOC) used 26 vCPU-minutes.", "A calculation may also rest on runs that weren't added for it."]}}